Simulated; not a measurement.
{"formula": "Cs2OsO3", "space_group": "P6_3/mmc", "property": "orbital make-up of the electronic states", "method": {"name": "r²SCAN+rVV10, with Löwdin's projections of the states", "program": "our DFT code", "known_error": "In our tests on 61 crystals, our DFT code and VASP agreed within 0.05 eV on a centre and 1 point on a share nine times in ten, but another choice of orbitals often changes a share by 10 to 60% of itself, and typically moves a centre by 0.1 eV, or by 0.3 for an early metal's d and 0.7 for a metal's p."}, "notes": ["Our DFT code projects the states on free atoms' orbitals, made orthogonal by Löwdin's method, and our own script averages over energy, so counts and shares are approximate.", "A shell's centre is the mean energy of the middle 80% of its filled states, over all its element's atoms, and its marks are the means around their 10% and 90% points. Its count includes its share of the bonds, so a formally empty shell has one too.", "What a shell has below the lowest energy that is counted, as in the 2s bands of N, O and F, is left out, so its count can be short.", "Energies are from the valence-band top, and states are counted down to −12 eV, or −17 for Cs 5p. A shell may have gaps between its marks, so its centre is a mean and needn't be a level. Weight in a distant band can pull a mark far out, and the centre too.", "The shares of the highest filled and the lowest empty state are means over any states that are degenerate with them. Those within 0.3 eV can differ, since a flatter band nearby can outweigh that state.", "The rest of the states lies in shells that aren't named, such as most elements' outer s, or in no orbital, as between the atoms. Most metals' empty p shells aren't projected on, so their neighbours' counts and shares take in part of that weight.", "The empty d shell of Cs isn't projected on, so the other atoms' shares take in part of that weight.", "These states are calculated without spin–orbit coupling, which would split Cs 5p and Os 5d.", "The remaining notes are on the crystal's structure and ground state.", "Without a U, the gap in r²SCAN+rVV10 of a compound with moments on an open d shell can be several times too narrow.", "With spin–orbit coupling a gap in r²SCAN+rVV10 is usually too narrow, so it needn't be nearer the real one than the gap without.", "The magnetic orders were compared without spin–orbit coupling, which is strong on Os, and can change which is lowest.", "r²SCAN+rVV10 can choose the wrong magnetic order, or give one to a crystal that really has none."], "structure": {"cell": {"a": 6.766, "c": 8.226}, "sites": [["Cs", "2a", 0, 0, 0], ["Cs", "2c", "1/3", "2/3", 0.25], ["Os", "2d", "1/3", "2/3", 0.75], ["O", "6h", 0.8183, 0.6366, 0.25]], "relaxed_in": "r²SCAN+rVV10", "starting_structure": "a calculated one from the Alexandria database"}, "values": {"filled_shells": {"Cs 5p": {"electrons_per_atom": 5.9, "centre_eV": -8.79, "lower_mark_eV": -9.3, "upper_mark_eV": -7.5}, "Os 5d": {"electrons_per_atom": 5.7, "centre_eV": -3.77, "lower_mark_eV": -6.4, "upper_mark_eV": 0.0}, "O 2p": {"electrons_per_atom": 4.9, "centre_eV": -4.3, "lower_mark_eV": -6.5, "upper_mark_eV": -2.4}}, "shares_within_0.3_eV_of_the_valence_band_top_percent": {"Os 5d": 55, "O 2p": 43, "the rest": 2}, "shares_within_0.3_eV_of_the_conduction_band_bottom_percent": {"Os 5d": 62, "O 2p": 34, "the rest": 4}, "shares_of_the_highest_filled_state_percent": {"Os 5d": 55, "O 2p": 43, "the rest": 3}, "shares_of_the_lowest_empty_state_percent": {"Os 5d": 62, "O 2p": 34, "the rest": 4}}, "ground_state": {"method": "r²SCAN+rVV10", "program": "our DFT code", "energy_above_hull_meV_per_atom": 67, "magnetic_order": "antiferromagnetic"}, "notes_on_the_results": {"notes": ["The highest energy at which Cs 5p holds most of the states is −7.83 eV, and the next band begins 1.25 eV above that."]}, "run_times": {"this_property": ["Our DFT code, r²SCAN+rVV10 single point with density of states (12 atoms, 75 k-points, 700-point k-mesh for the density of states, spin-polarised): 52 s on 16 vCPUs (Intel Xeon)."]}}